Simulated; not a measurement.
{"fragment": "CHOH", "formula": "CH2O", "face": "ε-TaN(10-11)", "about": "Part of a network of reactions for the thermal atomic layer deposition of TaN on itself. The slab was cut from the crystal at rev-vdW-DF2's lattice (a = 5.210, c = 2.913 Å), and is 9.2 Å thick, with its lowest 58% of atoms held and N outermost. In rev-vdW-DF2 it had the lowest surface energy of 12 endings with the film's own formula, of 4 low-index faces that aren't polar, each in its smallest cell. In rev-vdW-DF2's tests of this slab with Cl, CO and an adatom, a finer k-mesh than the energies' moved an energy of adsorption by up to 0.02 eV (0.7%), a wider cell (where the site was the same) by 0.006 eV (0.3%), and more held layers by 0.03 eV (1.1%), where the percentages are of those energies' mean size. Vibrations are taken on a rigid slab, so by the reduced mass the stretch of a bond to one of its N, other than H's, can be a quarter or more too low. The film is taken to be this form of the crystal, though it may grow in another, or be amorphous.", "method": "Plane-wave PAW DFT. rev-vdW-DF2 made the structures and vibrations, from starts that learned potentials proposed, and r²SCAN+rVV10, optB88-vdW and RPBE are single points on those structures. optB88-vdW is close kin to rev-vdW-DF2, so their agreement shows little, and RPBE has no dispersion, so it binds large fragments too weakly. A star marks what is adsorbed. Each fragment is alone in its cell on a clean face, where a film that grows is crowded and rough. Energies are electronic, with no zero-point energy unless they say so. The slab is Ta48N48, with its lowest 56 atoms held, in a cell of 1.12 nm² by 25 Å, with a dipole correction. Its k-mesh is 2×2 shifted for structures and 3×3 shifted for energies, which are extrapolated from a Gaussian smearing of 0.2 eV. Each energy had a search for lower electronic states. rev-vdW-DF2's also tested for a magnet, and the other methods have spin only where it found one. Free molecules and solids were relaxed in rev-vdW-DF2 too, in cells and meshes of their own, and each method has one cutoff for them and the slab. Atoms count as bonded within 1.22 times the sum of their covalent radii plus 0.1 Å, and hollows of different stacking aren't told apart. Wavenumbers are with the slab held still, so by the reduced mass the stretch of a bond to one of its atoms is too low, by up to about half where that atom is much the lighter.", "search": "The learned potential PET-MAD relaxed 40 starts, which were made by docking it at random sites. It then tried 16 changes to the lowest. Another learned potential relaxed 96 more starts. DFT relaxed 5 of the proposed structures.", "known_errors": ["Against 9 binding energies of H, O and small molecules on Ru, Rh and Ir, derived from measurements, the mean absolute error was 0.33 eV (29% of the mean size) in rev-vdW-DF2, 0.49 (43%) in r²SCAN+rVV10, 0.33 (29%) in optB88-vdW and 0.29 (25%) in RPBE. In rev-vdW-DF2, all of them were too strong. RPBE's error is mostly that of NH₃ and two alkanes, which it binds too weakly or not at all. In rev-vdW-DF2, 7 differences between them of over 0.2 eV (0.61 on average) were 25% off, and 100% had the right sign. So rev-vdW-DF2 missed our pass mark (0.2 eV and 25%, with differences under 50% off and 85% right in sign). Trends between faces are barely tested. No measured case had a halogen, a precursor or a large ligand, or was on Mo or a compound.", "A random 75 early fragments were searched again, about three times as hard and from another seed. In rev-vdW-DF2 that found a state over 0.1 eV lower (3% of a mean formation energy) in 6 of them, by at most 0.8 eV. The larger ones among them had had about 50 to 65 starts on PET-MAD, where later ones have 112."], "first_starts_that_became_something_else_on_PET-MAD": {"CH* + OH*": 1}, "formation_energy_eV": {"reaction": "CH4(g) + H2O(g) → CHOH* + 2 H2(g)", "rev-vdW-DF2": 0.41, "r²SCAN+rVV10": 0.44, "optB88-vdW": 0.34, "RPBE": 1.15, "range": "0.81 eV, 138% of their mean size (0.10 eV without RPBE)", "signs": "agree"}, "in_rev-vdW-DF2": {"bonded": "C to 3 Ta; O to 1 Ta", "bonds_to_the_slab_Å": {"C1–Ta(s)": [2.24, 2.3, 2.77], "O3–Ta(s)": [2.15]}, "own_bonds_Å": {"C1–H2": 1.1, "C1–O3": 1.54, "O3–H4": 0.98}, "bader_charge_e": -0.87, "bader_charges_e": {"C1": -0.5, "H2": 0.06, "O3": -1.02, "H4": 0.58}, "work_function_eV": {"clean": 4.28, "with_it": 4.23}, "d_band_centre_of_the_bonded_atoms_when_clean_eV": 0.94, "largest_move_of_a_slab_atom_Å": 0.17, "wavenumbers_cm-1": "124 191 312 388 488 598 693 762 1069 1187 3016 3504", "poses_and_their_eV_above_it_on_the_structures_mesh": [["C to 3 Ta; O to 1 Ta", 0.0], ["C to 2 Ta; O to 2 Ta", 0.19], ["C to 2 Ta; O to 2 Ta", 0.22], ["C to 2 Ta; O to 1 Ta", 0.35]], "structure_Å": "C1 0.00 0.00 0.75; H2 0.52 -0.61 1.50; O3 -0.31 1.33 1.47; H4 -1.29 1.43 1.45; Ta(s) 1.79 -0.75 -1.23; Ta(s) -1.56 -0.75 -0.77; Ta(s) 0.47 1.82 -0.47"}, "doubts": ["Some of these results are doubtful; see the notes after them."], "notes_on_the_results": {"doubts": ["In DFT 1 of its 5 starts didn't stay whole, and the lowest of those became CH* + OH*, so this minimum may be a high and short-lived one, whose energy is no guide to how strongly the face binds it."]}, "run_times": ["a search for a fragment's poses with the learned potential PET-MAD (100 atoms): 254 s on 16 vCPUs (Intel Xeon).", "relaxations with a learned potential, and not DFT (100 atoms): 17 s on one shared H100.", "rev-vdW-DF2 relaxation of a slab, 6 runs (96 to 100 atoms): 72 to 727 s each on 16 vCPUs (AMD EPYC, Intel Xeon).", "rev-vdW-DF2 single point on a slab, with a search for lower electronic states, 3 runs (96 to 100 atoms): 51 to 1,028 s each on 16 vCPUs (AMD EPYC, Intel Xeon).", "r²SCAN+rVV10 single point on a slab, with a search for lower electronic states, 2 runs (96 to 100 atoms): 354 to 514 s each on 16 vCPUs (AMD EPYC, Intel Xeon).", "optB88-vdW single point on a slab, with a search for lower electronic states, 2 runs (96 to 100 atoms): 78 to 105 s each on 16 vCPUs (AMD EPYC).", "RPBE single point on a slab, with a search for lower electronic states, 2 runs (96 to 100 atoms): 153 to 164 s each on 16 vCPUs (Intel Xeon).", "rev-vdW-DF2 force constants of an adsorbate by finite differences in the DFT code (100 atoms): 467 s on 16 vCPUs (AMD EPYC)."]}